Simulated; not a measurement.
{"formula": "MnPd", "space_group": "P4/mmm", "property": "surface energy and work function", "of": {"face": "(1 0 0)", "terminations": ["Pd, with Mn at 1.42 Å beneath it as cut", "Mn, with Pd at 1.42 Å beneath it as cut"]}, "method": {"name": "r²SCAN on a slab", "program": "dft", "known_error": "In our r²SCAN tests on four faces of Fe and Ni, work functions were 0.25 to 1.0 eV too low, and Fe's mean surface energy matched measurement; other magnets' are untested."}, "notes": ["The slab was started in the crystal's magnetic order, and no other was tried at the face.", "The surface stress is rough: in our test on one face of a metal, it went from 0.8 to 1.9 N/m with the mesh and the thickness.", "The moments are sizes, for each element's outermost atoms, however deep those lie. Each is within a sphere whose radius is about 0.4 of its atom's shortest bond, so a change in that bond at the face changes the value by that alone.", "The cut breaks 38.8 Mn–Pd (2.71 Å), 9.7 Mn–Mn (2.85 Å) and 9.7 Pd–Pd (2.85 Å) bonds per nm², for the two new faces together.", "The slab's two sides differ, so its energy and stress are their means, and any pair of numbers is in the order of the terminations.", "The slab is bare and stoichiometric. A learned potential (PET-OMat) chose its cut and starting positions, from which r²SCAN relaxed it, with its middle held. A reconstruction may have been missed, and no other thickness was tried.", "The remaining notes are on the crystal's structure and ground state.", "r²SCAN can give a metal moments that are too large, or that the real one lacks, and can choose the wrong order.", "r²SCAN's large moments on Mn made several metals' volumes over 5% too large in our tests."], "values": {"mean_surface_energy_J_per_m2": 1.92, "work_function_eV": [4.31, 2.98], "mean_tensile_surface_stress_averaged_over_directions_N_per_m": 1.1, "outer_atoms_move_out_from_slab_middle_A": [{"Pd": -0.07}, {"Mn": -0.09}], "moment_within_spheres_of_topmost_atoms_μB": [{"Mn": 4.12}, {"Mn": 4.25}], "their_moment_within_spheres_in_the_crystal_μB": [{"Mn": 4.12}, {"Mn": 4.12}]}, "structure": {"cell": {"a": 2.847, "c": 3.626}, "sites": [["Mn", "1a", 0, 0, 0], ["Pd", "1d", 0.5, 0.5, 0.5]], "relaxed_in": "r²SCAN", "starting_structure": "a measured one from the Crystallography Open Database", "slab": {"atoms": 16, "thickness_A": 11.4, "surface_cell": {"a": 3.63, "b": 5.69, "gamma": 90.0}}}, "ground_state": {"method": "r²SCAN", "program": "dft", "energy_above_hull_meV_per_atom": 0, "magnetic_order": "antiferromagnetic"}, "notes_on_the_results": {"notes": ["Another cut of this face gives 1.98 J/m²."]}, "run_times": {"this_property": ["The learned potential PET-OMat, first guess at the structure, which DFT may not use (4 atoms): 8 s on 4 vCPUs (AMD EPYC).", "The learned potential PET-OMat, screening and relaxations of candidate slabs, 3 runs (at most 96 atoms): from 24 s (1 face) to 1.8 min (12 faces) on 16 vCPUs (AMD EPYC), summing to 2.6 min.", "r²SCAN relaxation in a fixed cell, 5 runs (spin-polarised, cell with vacuum): from 98 s (16 atoms, 81 k-points, 3 steps) to 20 min (32 atoms, 40 k-points, 4 steps) on 16 vCPUs (AMD EPYC), summing to 32 min.", "r²SCAN single point, 7 runs (spin-polarised): from 45 s (8 atoms, 1,800 k-points) to 8.5 min (32 atoms, 75 k-points, cell with vacuum) on 16 vCPUs (AMD EPYC), summing to 22 min.", "r²SCAN single point, 3 runs (4 atoms, spin-polarised): from 31 s (3,528 k-points) to 82 s (3,450 k-points) on 4 vCPUs (AMD EPYC), summing to 3.1 min.", "Together these used 15 vCPU-hours.", "These runs were for 5 cuts of its faces together."]}}